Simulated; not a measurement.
{"formula": "MgZr3P4", "space_group": "P2/c", "property": "plasma frequency and Fermi velocity", "method": {"name": "r²SCAN", "program": "The DFT code and BoltzTraP2 26.3.1", "known_error": "In our tests on 28 metals, its plasma frequencies missed the measured ones by 13% in the median and were mostly too high, most of all in the magnets Fe and FeSn, at 1.7 and 2.6 times the measured."}, "notes": ["BoltzTraP2 interpolated the bands from 11630 irreducible k-points. The sums over the Fermi surface are at 300 K, without spin–orbit coupling. The plasma frequency is Drude's, unscreened. All electrons are taken to have one mean free path λ, which isn't calculated. Correlations that make electrons heavier are left out."], "values": {"plasma_frequency_eV": 3.86, "rms_fermi_velocity_1e5_m_per_s": 5.3, "resistivity_times_mean_free_path_1e-16_ohm_m2": 19.0, "lowest_plasma_frequency_eV": 3.53, "highest_plasma_frequency_eV": 4.06, "resistivity_times_mean_free_path_along_best_axis_1e-16_ohm_m2": 16.0, "resistivity_times_mean_free_path_along_worst_axis_1e-16_ohm_m2": 23.4}, "structure": {"cell": {"a": 6.506, "b": 7.506, "c": 6.482, "beta": 109.42}, "sites": [["Mg", "2e", 0, 0.1168, 0.25], ["Zr", "2e", 0, 0.6211, 0.25], ["Zr", "2f", 0.5, 0.3778, 0.25], ["Zr", "2f", 0.5, 0.8735, 0.25], ["P", "4g", 0.249, 0.3715, 0.4978], ["P", "4g", 0.2497, 0.1265, 0.0021]], "relaxed_in": "r²SCAN", "starting_structure": "a calculated one from the Alexandria database"}, "ground_state": {"method": "r²SCAN", "program": "dft", "energy_above_hull_meV_per_atom": 30, "magnetic_order": "none"}, "notes_on_the_results": {"notes": ["The plasma frequency is 4.06 eV at 11° from [10−1], 3.97 at 11° from [101] and 3.53 along b, with a root mean square of 3.86. On their own k-mesh, these sums have 0.38 states per eV and atom at the Fermi level.", "The resistivity times λ is 16.0 × 10⁻¹⁶ Ω m² at 3° from [10−1], 18.9 at 4° from [101] and 23.4 along b, with a harmonic mean of 19.0."]}, "run_times": {"this_property": ["r²SCAN single point with band energies, 22 runs (16 atoms, 144 k-points): from 11 s (bands at 78 k-points) to 85 s (bands at 1,292 k-points) on 16 vCPUs, summing to 17 min.", "BoltzTraP2, band interpolation and Boltzmann transport, 4 runs (16 atoms, 7 bands): from 4 s (78 irreducible k-points) to 9 s (1,478 irreducible k-points) on 4 vCPUs (AMD EPYC), summing to 21 s.", "BoltzTraP2, band interpolation and Boltzmann transport, 2 runs (16 atoms, 7 bands): 34 s (4,102 irreducible k-points) and 6.5 min (11,630 irreducible k-points) on 32 vCPUs (AMD EPYC).", "Together these used 8.4 vCPU-hours."]}}